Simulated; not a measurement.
{"formula": "CuSbS2", "space_group": "Pnma", "property": "point defect", "of": {"defect": "S vacancy", "site": ["S", "4c", 0.1216, 0.25, 0.3224]}, "method": {"name": "DD-RSH-CAM supercell at one k-point, with the atoms held where r²SCAN+rVV10 left them after a search in PBEsol, and corrected for its size", "program": "VASP 6.6.1, with our DFT code for the band gap and the permittivities, our DFT code for the step to the valence-band top, and pydefect 0.10.1 for the correction", "known_error": "Seven anion vacancies' levels were 0.2 eV from measured ones on average. Any check of this hybrid's levels against measurement, here or in the notes, used r²SCAN's step from the supercell's highest filled level to the valence-band top. None was repeated with the hybrid's own step, which is used here. That step is calculated in our DFT code, and is taken to be the same in VASP."}, "notes": ["The remaining notes are on the crystal's structure and ground state.", "r²SCAN+rVV10 puts Cu's and Ag's filled d levels too high, so such a compound's gap is typically 0.6 to 1.1 eV too narrow, and can close."], "caution": "Some of these results are doubtful; see the notes after them.", "values": {"host_band_gap_eV": 1.78, "stable_charges": [2, 0], "further_charges_may_be_stable": true, "transition_levels": [{"charges": "+2/0", "above_valence_band_eV": 0.74, "below_conduction_band_eV": 1.05}]}, "structure": {"cell": {"a": 6.045, "b": 3.772, "c": 14.41}, "sites": [["Cu", "4c", 0.2458, 0.25, 0.1736], ["Sb", "4c", 0.2738, 0.25, 0.9364], ["S", "4c", 0.1216, 0.25, 0.3224], ["S", "4c", 0.378, 0.25, 0.5986]], "relaxed_in": "r²SCAN+rVV10", "starting_structure": "a measured one from the Crystallography Open Database"}, "ground_state": {"method": "r²SCAN+rVV10", "program": "our DFT code", "energy_above_hull_meV_per_atom": 2, "magnetic_order": "none"}, "notes_on_the_results": {"notes": ["Charges from +2 to 0 were calculated, in a supercell of 64 atoms whose images lie 9.7 Å apart. There, at one mean-value k-point, away from Γ, VASP relaxed eight defect structures with PBEsol, and then, with r²SCAN+rVV10, the best at each charge that the defect held. A relaxation stops, often at its first step in the second functional, once it is predicted to gain under 4 meV more in the first or 8 meV in the second, and that gain is counted. One that runs out of steps may have up to 50 meV left. The size correction (after Kumagai and Oba) uses a static permittivity of 15 to 38 by axis. Of two sites it is on the one that is lowest at a charge of +2, by 0.08 eV in PBEsol. Its other charges were started only there, and on another site its levels may differ.", "VASP then ran DD-RSH-CAM on three of the defect's structures and on the perfect cell, with the atoms held. Those are the states that were stable in r²SCAN or might become so, and the hybrid hasn't tested any other charge. The valence-band top is the perfect cell's highest level, moved by DD-RSH-CAM's own step from its k-point to the true top, and the gap of 1.8 eV is DD-RSH-CAM's by our DFT code. These values leave out spin–orbit coupling, which hardly changes the ground state's gap. The step from the perfect cell's highest filled level to the valence-band top is 0.07 eV, by two DD-RSH-CAM runs in our DFT code on r²SCAN+rVV10's structures: the perfect supercell at its one k-point, and the crystal's own cell on a k-mesh. Having only one k-point shifts that level, usually downwards through the exact exchange, and counting the step from it cancels that error. DD-RSH-CAM's share of exact exchange falls from 100% at short range to 8% at long range, which is the inverse of the crystal's electronic permittivity, and is half way between at 0.4 Å. In our tests DD-RSH-CAM gives Cu₂O its measured gap, but makes those of CuCl, CuBr and CuI 0.5 to 0.8 eV too wide.", "As the Fermi level rises through the gap, the defect's charge seems to go from +2 to 0. (+2/0) lies 0.74 eV above the valence-band top and 1.05 eV below the conduction-band bottom. It takes more than one electron at once (negative U), and there the charge +1 lies 0.17 eV higher. No negative state was found to be stable in the gap.", "At a charge of +2, its 2 nearest Cu (at first 2.27 Å away) move about 0.6 Å outwards, and its 2 nearest Sb (at first 2.58 Å away) move about 0.3 Å outwards. At a charge of 0, its 2 nearest Cu (at first 2.27 Å away) move about 0.55 Å outwards, and its 2 nearest Sb (at first 2.58 Å away) move about 0.3 Å inwards.", "At a charge of +2, DD-RSH-CAM leaves a force of 0.7 eV/Å, net of any in the perfect cell, on an atom, so that state might gain up to some tenths of an eV by relaxing.", "No run was made at a negative charge, since the search stops where PBEsol shows no level of the defect's own for more electrons, so such a state isn't ruled out. Not every starting structure settled in the search for a distortion that traps an electron at a charge of +2, so a lower state at a charge of +1 may have been missed.", "The study in r²SCAN has these doubts, which the hybrid hasn't tested. With the Fermi level at the conduction-band bottom, Sb on S's site and a distant vacancy of Sb together may cost less, so there this vacancy may turn into such a pair. A separate search, for the crystal's doping limits, found this defect lower, with a formation energy at the valence-band top of 4.44 eV at a charge of −2, though perhaps on another site. So a stable charge or a level may be missing or wrong here.", "The remaining notes are on the crystal's structure and ground state.", "Learned potentials relaxed some other structures of this formula and put them higher, and DFT didn't calculate them, so one may still be lower."]}, "run_times": {"this_property": ["Our DFT code, r²SCAN DFPT permittivity and Born charges with their ground state (16 atoms, 80 k-points, further k-points of its own for the field's response): 79 s on 16 vCPUs (AMD EPYC).", "Our DFT code, RPA@r²SCAN dielectric matrix at one q-point with its ground state (16 atoms, 4 k-points, 1,371 empty bands, 150 eV screening cutoff): 2.5 min on 16 vCPUs (Intel Xeon).", "Our DFT code, DD-RSH-CAM single point (16 atoms, 64 k-points): 3.9 min on 16 vCPUs (AMD EPYC).", "Our DFT code, DD-RSH-CAM's screened stand-in single point with band energies (16 atoms, 64 k-points, bands at 4 k-points): 4.3 min on 16 vCPUs (AMD EPYC).", "Our DFT code, r²SCAN single point, 2 runs (16 atoms): 13 s (30 k-points) and 25 s (120 k-points) on 4 vCPUs (Intel Xeon).", "Our DFT code, r²SCAN single point with band energies (16 atoms, 30 k-points, bands at 56 k-points): 8 s on 16 vCPUs (AMD EPYC).", "Our DFT code, r²SCAN single point with band energies, 5 runs (16 atoms): from 12 s (30 k-points, bands at 15 k-points) to 23 s (30 k-points, bands at 29 k-points) on 4 vCPUs, summing to 89 s.", "Our DFT code, HSE06 single point with band energies (16 atoms, 64 k-points, bands at 4 k-points): 4.4 min on 16 vCPUs (AMD EPYC).", "Our DFT code, r²SCAN DFPT Γ-point phonons, permittivity and Born charges with their ground state (16 atoms, 80 k-points, further k-points of its own for the field's response): 1.9 min on 16 vCPUs (AMD EPYC).", "pydefect, finite-size charge corrections, 9 runs: 2 to 3 s each on 4 vCPUs, summing to 22 s.", "Our DFT code, DD-RSH-CAM single point of the perfect supercell for the step to the valence-band top (64 atoms, 1 k-point): 59 s on 16 vCPUs (Intel Xeon).", "Our DFT code, DD-RSH-CAM single point with band edges for the step to the valence-band top (16 atoms, 56 k-points): 66 s on 16 vCPUs (Intel Xeon).", "Its runs, timed or not, include those on the perfect crystal, and the semilocal search for the defect's structures."]}}